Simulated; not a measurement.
{"material": "amorphous SiO₂/largely crystalline HfO₂ with an oxide layer of 50% Lu and 50% Yb", "family": "dipole layers between amorphous silica and largely crystalline hafnia", "design": {"dopant": "Lu", "codopant": "Yb", "share": 50}, "added_cations_1e14_per_cm2": {"Lu": 3.63, "Yb": 3.63}, "method": "Learned potentials made this structure. NEP89 quenched the two films, and PET-MAD relaxed them, and then, with every mass set to 25 u, melted the middle of the stack at 5000 K, held it at 3200 K for 4.5 ps, cooled it to 1400 K in 9 ps and then to 100 K, and relaxed it. r²SCAN in VASP at 420 eV (PAW, Γ point, dipole correction) then relaxed it for up to 12 steps, towards 0.12 eV/Å. Atoms tagged 0 stayed where the potentials put them, and those tagged 2 moved as one body. A threshold shift is the vacuum step of a blank, which is the same stack with a layer of HfO₂, less this stack's. The learned potential is poor for open 4f shells, so it melted Lu in place of Yb, and only the DFT relaxation tells the two apart. There Yb is trivalent, with its 4f electrons held in the core, so their levels are left out of the gap. Our DFT code has no PAW file of Eu, Gd or Yb with 4f in the core, so VASP calculated these cells. The undoped ones are our DFT code's.", "check_against_measurements": "This method missed its check: for six elements, differences between mean shifts were 0.32 V off, where 0.25 was allowed and predicting no change gives 0.44. That supports a large change's direction, and not its size. The other quantities are unchecked. No measured shift was compared for Lu. No measured shift was compared for Yb.", "limits": "There is no silicon channel, gate metal or fixed charge, and the layer was put at the interface by hand. The potentials have no explicit long-range electrostatics. PET-MAD's energies favour large dipoles more than r²SCAN's do, so it probably exaggerates differences between layers. The slab's free faces can set its gap. The melt's height is fixed by an assumed volume for each oxide, which the added thickness mostly repeats.", "note": "This is one small glass. Its step scatters from glass to glass by 0.6 to 1.2 V, depending on the layer, so only the mean of many is a prediction. A state's shares are of its weight inside VASP's PAW spheres, and another division would give other shares.", "zero_of_the_shifts": "The blank only adds HfO₂ to HfO₂, which should shift nothing, yet its vacuum step lies 0.26 ± 0.05 V from that of the stack with no layer, for an unknown cause. So the zero of these shifts is unsure by about that much, and those from the blank were mostly more negative than the measured ones.", "threshold_shift_of_all_cells_V": {"mean": -0.288, "standard_error": 0.083, "cells": 128, "mean_from_the_stack_with_no_layer": -0.023}, "r2SCAN": {"vacuum_step_hafnia_less_silica_eV": 0.217, "slab_gap_eV": 3.826, "highest_filled_state_shares": {"Si": 0.0, "O": 0.94, "Hf": 0.06, "Yb": 0.0, "Lu": 0.0}, "lowest_empty_state_shares": {"Si": 0.14, "O": 0.4, "Hf": 0.16, "Yb": 0.23, "Lu": 0.08}, "threshold_shift_V": -1.69, "largest_force_left_eV_per_angstrom": 0.442, "dopants": {"Lu": {"effective_coordination_number": 4.86, "oxygen_bond_angstrom": 2.171, "share_of_its_oxygens_on_Si": 0.53, "share_of_its_oxygens_on_Hf": 0.58}, "Yb": {"effective_coordination_number": 5.74, "oxygen_bond_angstrom": 2.24, "share_of_its_oxygens_on_Si": 0.35, "share_of_its_oxygens_on_Hf": 0.6}}, "Si_O_Si_bridges": 38, "oxygens_on_one_Si": 20, "O_O_bonds": 0}, "structure_from_the_learned_potentials": {"cell_angstrom": [10.5, 10.5, 29.0], "elements": "Si Si O O O O O Si O O Si O O O Si O O O Si O O Si Si O O O O Si O O O O Si O Si O Si O Si O O O O O Si O Si Si Si O O Si Si O O O O O O Si O O O O O Si O Si Si O Si O O O O Hf O Hf Hf Hf O O O O O O Hf Hf Hf O O O Hf Hf Hf O O O O O Hf O O O O Hf Hf O O Hf O Hf O O O Hf Hf O O O Hf Hf O O Hf O Hf Hf O Hf O Hf O O O O O O O O O O O O Yb Lu Yb O O O O O O Lu O Lu O Lu O Yb O Yb O O", "tags": "00011101010000001100100100011011000111101101111110000000010110110001011022212212211211211212211211212222111122221212121212111122212211111111222211111111111111111111", "positions_angstrom": [[7.484, 8.54, 6.241], [7.099, 0.85, 6.23], [1.597, 6.34, 5.899], [9.413, 9.096, 13.545], [5.353, 3.127, 11.692], [8.055, 1.416, 11.388], [4.735, 9.194, 8.908], [1.56, 7.757, 11.167], [6.748, 2.186, 5.363], [10.439, 2.454, 11.652], [2.865, 2.581, 6.366], [6.34, 3.605, 7.474], [8.898, 7.745, 6.288], [1.711, 3.65, 5.929], [1.023, 4.974, 6.54], [5.766, 0.5, 7.13], [2.045, 5.011, 14.262], [8.765, 6.825, 12.312], [5.43, 6.338, 6.005], [4.28, 2.982, 5.726], [8.009, 5.931, 14.813], [6.027, 9.98, 8.38], [9.657, 0.68, 8.06], [7.102, 4.294, 18.009], [5.428, 6.012, 7.62], [2.886, 7.628, 7.856], [1.308, 4.886, 8.142], [3.166, 2.041, 18.53], [1.334, 6.25, 10.463], [9.919, 5.189, 6.349], [6.645, 0.204, 9.665], [7.198, 4.749, 12.624], [6.574, 5.019, 8.257], [10.076, 2.051, 8.854], [5.82, 3.424, 5.933], [3.889, 4.134, 9.911], [9.224, 8.361, 12.156], [2.303, 2.767, 12.988], [9.791, 9.037, 16.979], [6.456, 7.503, 5.575], [3.612, 1.414, 10.324], [9.989, 4.513, 9.898], [7.07, 8.876, 7.789], [6.449, 7.435, 13.343], [5.121, 4.538, 10.913], [6.339, 4.935, 9.868], [7.583, 6.198, 13.297], [0.937, 1.839, 12.836], [8.038, 0.093, 10.465], [3.097, 2.569, 7.966], [2.08, 8.963, 5.77], [1.762, 10.338, 6.6], [2.645, 7.499, 6.251], [8.332, 1.097, 7.25], [2.472, 10.2, 8.044], [7.482, 9.965, 5.43], [10.321, 6.966, 8.299], [2.51, 8.663, 10.239], [4.007, 6.961, 5.562], [0.43, 5.696, 9.218], [1.602, 0.356, 12.656], [2.395, 1.121, 5.845], [9.227, 10.284, 9.365], [2.215, 7.27, 12.56], [0.201, 0.15, 6.93], [9.241, 6.435, 7.178], [7.943, 5.784, 7.87], [0.084, 2.975, 10.094], [3.154, 8.936, 8.778], [0.093, 8.413, 11.278], [3.146, 2.72, 9.557], [5.884, 4.93, 5.277], [5.759, 4.229, 21.706], [5.762, 7.729, 21.7], [8.287, 0.736, 21.901], [0.641, 7.7, 19.651], [8.284, 7.734, 21.898], [4.503, 0.729, 23.284], [6.347, 0.819, 18.957], [9.753, 4.231, 23.296], [3.033, 7.726, 21.891], [10.085, 10.491, 16.221], [4.116, 5.044, 18.877], [0.512, 0.742, 21.702], [2.054, 2.401, 19.763], [1.785, 6.109, 20.05], [4.504, 4.227, 23.289], [7.051, 2.686, 12.59], [3.643, 9.828, 16.399], [5.793, 2.481, 23.664], [4.393, 5.58, 11.953], [0.508, 4.229, 21.713], [9.753, 7.732, 23.284], [8.771, 3.099, 18.514], [1.731, 4.545, 18.818], [3.353, 2.475, 23.718], [1.705, 9.38, 20.174], [0.064, 8.044, 15.954], [0.544, 9.484, 23.647], [7.564, 0.158, 14.929], [1.921, 9.48, 22.179], [0.511, 7.728, 21.702], [3.037, 0.732, 21.893], [3.354, 9.477, 23.705], [10.494, 1.629, 14.173], [0.879, 0.536, 19.42], [5.855, 4.352, 19.574], [2.698, 3.164, 17.429], [8.603, 5.987, 23.717], [9.756, 0.733, 23.287], [5.764, 0.739, 21.704], [1.917, 2.479, 22.192], [5.181, 9.302, 15.078], [5.792, 9.48, 23.651], [10.336, 4.243, 18.818], [7.169, 5.982, 22.189], [8.916, 1.526, 15.604], [8.284, 4.232, 21.91], [4.685, 2.201, 19.066], [3.354, 5.982, 23.715], [6.495, 9.566, 13.595], [7.172, 9.484, 22.188], [9.711, 1.4, 18.989], [9.134, 3.287, 16.53], [7.443, 7.748, 18.984], [7.143, 2.56, 19.939], [4.502, 7.726, 23.279], [1.916, 5.976, 22.192], [8.606, 9.483, 23.716], [4.135, 6.626, 17.519], [0.543, 5.984, 23.663], [7.169, 2.483, 22.194], [3.234, 8.344, 17.674], [5.198, 0.179, 17.428], [6.992, 9.576, 19.808], [4.735, 9.403, 12.495], [6.906, 5.967, 20.083], [8.29, 8.704, 17.376], [1.943, 5.856, 17.355], [2.499, 8.807, 14.911], [8.605, 2.482, 23.723], [5.792, 5.981, 23.656], [0.545, 2.479, 23.666], [3.033, 4.228, 21.906], [4.202, 7.622, 13.633], [7.206, 4.389, 15.895], [5.792, 1.38, 15.598], [7.589, 2.71, 14.532], [0.211, 9.294, 18.322], [3.956, 6.51, 15.542], [7.998, 9.273, 11.464], [5.204, 3.474, 15.569], [9.338, 7.159, 19.335], [0.65, 9.823, 14.423], [2.526, 0.615, 18.046], [3.139, 3.324, 15.292], [1.682, 3.199, 10.135], [3.83, 0.828, 12.307], [7.445, 1.518, 17.364], [1.7, 6.739, 15.484], [3.554, 1.157, 15.303], [2.364, 4.917, 12.199], [6.003, 7.078, 17.782], [5.821, 1.126, 13.287]]}, "structure_after_r2SCAN": {"cell_angstrom": [10.5, 10.5, 29.0], "elements": "Si Si O O O O O Si O O Si O O O Si O O O Si O O Si Si O O O O Si O O O O Si O Si O Si O Si O O O O O Si O Si Si Si O O Si Si O O O O O O Si O O O O O Si O Si Si O Si O O O O Hf O Hf Hf Hf O O O O O O Hf Hf Hf O O O Hf Hf Hf O O O O O Hf O O O O Hf Hf O O Hf O Hf O O O Hf Hf O O O Hf Hf O O Hf O Hf Hf O Hf O Hf O O O O O O O O O O O O Yb Lu Yb O O O O O O Lu O Lu O Lu O Yb O Yb O O", "tags": "00011101010000001100100100011011000111101101111110000000010110110001011022212212211211211212211211212222111122221212121212111122212211111111222211111111111111111111", "positions_angstrom": [[7.484, 8.54, 6.241], [7.099, 0.85, 6.23], [1.597, 6.34, 5.899], [9.761, 8.855, 13.396], [5.33, 3.141, 11.787], [8.19, 1.576, 11.099], [4.735, 9.194, 8.908], [1.61, 7.744, 11.112], [6.748, 2.186, 5.363], [10.572, 2.395, 11.602], [2.865, 2.581, 6.366], [6.34, 3.605, 7.474], [8.898, 7.745, 6.288], [1.711, 3.65, 5.929], [1.023, 4.974, 6.54], [5.766, 0.5, 7.13], [2.383, 4.967, 14.069], [8.797, 6.843, 11.88], [5.43, 6.338, 6.005], [4.28, 2.982, 5.726], [8.314, 5.92, 14.385], [6.027, 9.98, 8.38], [9.657, 0.68, 8.06], [7.516, 4.328, 17.54], [5.428, 6.012, 7.62], [2.886, 7.628, 7.856], [1.308, 4.886, 8.142], [3.652, 2.086, 18.153], [1.397, 6.233, 10.42], [9.919, 5.189, 6.349], [6.669, 0.171, 9.667], [7.136, 4.802, 12.331], [6.574, 5.019, 8.257], [10.076, 2.051, 8.854], [5.82, 3.424, 5.933], [3.935, 4.15, 10.022], [9.372, 8.348, 11.963], [2.511, 2.735, 12.79], [10.126, 9.017, 16.729], [6.456, 7.503, 5.575], [3.739, 1.423, 10.272], [10.02, 4.499, 9.908], [7.07, 8.876, 7.789], [6.604, 7.462, 13.093], [5.244, 4.57, 10.995], [6.384, 4.888, 9.848], [7.693, 6.22, 12.952], [1.181, 1.773, 12.668], [8.106, 0.146, 10.384], [3.097, 2.569, 7.966], [2.08, 8.963, 5.77], [1.762, 10.338, 6.6], [2.645, 7.499, 6.251], [8.332, 1.097, 7.25], [2.472, 10.2, 8.044], [7.482, 9.965, 5.43], [10.321, 6.966, 8.299], [2.62, 8.63, 10.252], [4.007, 6.961, 5.562], [0.434, 5.694, 9.221], [1.844, 0.301, 12.423], [2.395, 1.121, 5.845], [9.258, 10.221, 9.3], [2.197, 7.29, 12.538], [0.201, 0.15, 6.93], [9.241, 6.435, 7.178], [7.943, 5.784, 7.87], [0.14, 2.964, 10.069], [3.154, 8.936, 8.778], [0.166, 8.447, 10.994], [3.226, 2.735, 9.558], [5.884, 4.93, 5.277], [6.397, 4.273, 21.201], [6.4, 7.774, 21.194], [8.925, 0.78, 21.395], [1.255, 7.764, 19.133], [8.922, 7.778, 21.392], [5.141, 0.773, 22.778], [6.795, 0.83, 18.667], [10.39, 4.276, 22.79], [3.671, 7.77, 21.385], [10.391, 10.415, 15.892], [4.601, 5.041, 18.496], [1.15, 0.786, 21.197], [2.558, 2.451, 19.384], [2.386, 6.173, 19.612], [5.142, 4.272, 22.784], [7.176, 2.688, 12.409], [3.938, 9.843, 16.166], [6.431, 2.526, 23.158], [4.491, 5.712, 11.904], [1.146, 4.274, 21.207], [10.391, 7.777, 22.779], [9.236, 3.205, 18.094], [2.17, 4.532, 18.548], [3.991, 2.519, 23.213], [2.287, 9.447, 19.679], [0.459, 7.994, 15.796], [1.182, 9.528, 23.141], [7.89, 0.136, 14.597], [2.559, 9.524, 21.674], [1.148, 7.772, 21.196], [3.675, 0.777, 21.388], [3.992, 9.522, 23.199], [10.833, 1.516, 14.022], [1.315, 0.587, 19.036], [6.345, 4.372, 19.129], [3.163, 3.211, 17.074], [9.241, 6.032, 23.212], [10.394, 0.778, 22.782], [6.401, 0.784, 21.199], [2.555, 2.524, 21.687], [5.486, 9.361, 14.909], [6.43, 9.525, 23.146], [10.78, 4.331, 18.422], [7.807, 6.026, 21.683], [9.229, 1.466, 15.346], [8.922, 4.277, 21.404], [5.167, 2.268, 18.697], [3.992, 6.026, 23.21], [6.704, 9.564, 13.394], [7.809, 9.528, 21.682], [10.232, 1.548, 18.481], [9.509, 3.302, 16.127], [7.933, 7.757, 18.681], [7.664, 2.601, 19.499], [5.139, 7.771, 22.773], [2.554, 6.021, 21.686], [9.243, 9.527, 23.21], [4.506, 6.669, 17.254], [1.181, 6.028, 23.158], [7.807, 2.528, 21.689], [3.428, 8.323, 17.371], [5.546, 0.18, 17.21], [7.589, 9.63, 19.442], [4.923, 9.44, 12.322], [7.535, 5.923, 19.616], [8.604, 8.677, 17.01], [2.36, 5.822, 17.075], [2.836, 8.848, 14.682], [9.243, 2.526, 23.217], [6.43, 6.025, 23.15], [1.183, 2.523, 23.161], [3.671, 4.273, 21.401], [4.386, 7.619, 13.354], [7.605, 4.351, 15.474], [6.149, 1.314, 15.387], [8.008, 2.677, 14.172], [0.53, 9.436, 18.045], [4.322, 6.553, 15.281], [8.158, 9.415, 11.483], [5.617, 3.422, 15.173], [9.921, 7.261, 18.85], [0.959, 9.729, 14.174], [2.953, 0.682, 17.66], [3.542, 3.326, 14.982], [1.736, 3.203, 10.068], [4.053, 0.878, 12.264], [7.818, 1.502, 17.01], [2.058, 6.718, 15.259], [3.903, 1.162, 14.965], [2.511, 4.882, 12.041], [6.312, 7.244, 17.609], [6.111, 1.087, 13.056]]}, "run_times": ["melt and quench of 2 cells with the learned potential PET-MAD, 64 runs (164 atoms): 2,031 to 5,452 s each on 4 vCPUs (AMD EPYC, Intel Xeon).", "r²SCAN relaxation in VASP, 128 runs (164 atoms): 2,058 to 8,592 s each on 16 vCPUs (AMD EPYC, Intel Xeon).", "HSE06 single point in VASP, 4 runs (164 atoms): 1,301 to 2,022 s each on 16 vCPUs (AMD EPYC, Intel Xeon)."]}